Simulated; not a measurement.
{"formula": "BiInAl2S6", "space_group": "C2/c", "property": "relaxed structure and formation energy", "method": {"name": "r²SCAN", "program": "dft", "known_error": "On compounds other than oxides and halides in our tests, it missed measured formation enthalpies by 0.06 eV per atom and volumes by 1.6% on average. Its competing phases and elements may have used one too. Put on one zero, their energies agreed within 0.13 meV per atom in nine of ten, but about one magnetic run in fifty ended in another state."}, "notes": ["A learned potential took the relaxation's first steps, and DFT finished it. No distortion of lower symmetry was looked for, except any that an order of spins or orbitals brings, so the crystal may be unstable against one.", "The values with spin–orbit coupling rest on a further run, with no atom moved. All the others leave it out. In our tests on four compounds of Pb, formation energies lay 0.12 eV per atom below measured enthalpies on average without the coupling, and 0.03 below with it.", "The hull is built from a list of measured and predicted phases of these elements, in the same method. Most of those were relaxed by a learned potential and then loosely by DFT, which in a few left the potential's cell as it was.", "Without spin–orbit coupling, which lowers free atoms of Tl, Pb, Bi and Po, the cohesive energy is too high.", "A label such as S1 counts that element's sites, in the structure's order.", "Our list of phases has no other structure of this formula, so none was compared."], "caution": "Some of these results are doubtful; see the notes after them.", "structure": {"cell": {"a": 12.234, "b": 11.726, "c": 6.556, "beta": 101.14}, "sites": [["Bi", "4e", 0, 0.1017, 0.25], ["In", "4e", 0, 0.7136, 0.25], ["Al", "8f", 0.1892, 0.4137, 0.2978], ["S", "8f", 0.1226, 0.1018, 0.6537], ["S", "8f", 0.1267, 0.2598, 0.1056], ["S", "8f", 0.1386, 0.4256, 0.6134]], "relaxed_in": "r²SCAN", "before_relaxation": {"source": "a calculated one from the Alexandria database", "space_group": "C2/c", "cell": {"a": 12.34, "b": 11.814, "c": 6.586, "beta": 101.52}, "sites": [["Bi", "4e", 0, 0.1016, 0.25], ["In", "4e", 0, 0.7127, 0.25], ["Al", "8f", 0.1895, 0.4144, 0.2954], ["S", "8f", 0.1222, 0.0999, 0.6558], ["S", "8f", 0.1285, 0.2591, 0.1051], ["S", "8f", 0.1394, 0.4252, 0.611]]}}, "values": {"formation_energy_eV_per_atom": -0.891, "energy_above_hull_meV_per_atom": 35, "cohesive_energy_eV_per_atom": 3.85, "band_gap_eV": 1.76, "gap_is_direct": false, "least_direct_gap_eV": 2.07, "density_g_per_cm3": 4.1, "volume_Å3_per_atom": 23.07, "magnetic_order": "none", "formation_energy_with_spin_orbit_eV_per_atom": -0.854, "band_gap_with_spin_orbit_eV": 1.68, "least_direct_gap_with_spin_orbit_eV": 2.0, "dimensions_of_bonding": 3, "is_polar": false, "nearest_neighbours_Å": {"Al–S": 2.25, "In–S": 2.56, "Bi–S": 2.7}, "neighbours": {"Bi": "6 S (2 at 2.70, 2 at 2.78 and 2 at 2.95 Å) [BiS₆ octahedron, angles 72 to 97°]", "In": "6 S (2 at 2.56, 2 at 2.63 and 2 at 2.78 Å) [InS₆ octahedron, angles 77 to 103°]", "Al": "4 S at 2.25 to 2.28 Å [AlS₄ tetrahedron, angles 104 to 116°]", "S1": "1 Al at 2.27 Å, 1 In at 2.78 Å and 2 Bi at 2.78 and 2.95 Å", "S2": "1 Al at 2.25 Å, 1 In at 2.56 Å and 1 Bi at 2.70 Å", "S3": "2 Al at 2.26 and 2.28 Å (116° apart) and 1 In at 2.63 Å"}, "shortest_distances_of_other_pairs_Å": {"Al–Al": 3.85, "Bi–In": 3.93}, "lowest_mixture_of_other_formulas": [{"formula": "InAlS3", "space_group": "P6_1", "share_of_atoms": 0.5, "formation_energy_eV_per_atom": -1.016, "structure_is_from": "the Materials Project"}, {"formula": "Al2S3", "space_group": "I4_1/amd", "share_of_atoms": 0.25, "formation_energy_eV_per_atom": -1.244, "structure_is_from": "the Materials Project"}, {"formula": "Bi2S3", "space_group": "Pnma", "share_of_atoms": 0.25, "formation_energy_eV_per_atom": -0.427, "structure_is_from": "the Materials Project"}], "energy_above_that_mixture_meV_per_atom": 35}, "notes_on_the_results": {"notes": ["Through its 6 S, Bi shares edges with 2 Bi and 3 In, and corners with 6 Al. Through its 6 S, In shares edges with 3 Bi, and corners with 8 Al. Through its 4 S, Al shares corners with 3 Bi, 4 In and 2 Al (Al–S–Al 116°).", "The formation energy is relative to rhombohedral Bi, tetragonal In, fcc Al and orthorhombic S₈.", "No moments survive from a start with parallel spins.", "The band gap is indirect, from the zone-boundary point k = (1, 0, 0) to a point near k = (0.52, 0, −0.4). The least direct gap lies at a point near k = (0.59, 0, −0.41). Here k is in the reciprocal axes of the conventional cell.", "Spin–orbit coupling narrows the gap in r²SCAN little, if at all. In our tests on such compounds of Pb, Bi or Po, that gap was typically 20 to 30% narrower than HSE06's, which may itself be too wide."]}, "run_times": {"relaxation_and_ground_state": ["The learned potential PET-MAD, first guess at the structure, which DFT may not use (20 atoms): 13 s on 4 vCPUs (AMD EPYC).", "r²SCAN single point, 2 runs (20 atoms): 11 s (12 k-points) and 17 s (24 k-points, spin-polarised) on 4 vCPUs (AMD EPYC).", "r²SCAN single point (20 atoms, 90 k-points): 11 s on 16 vCPUs (AMD EPYC).", "r²SCAN relaxation (20 atoms, 24 k-points, 5 steps): 13 s on 16 vCPUs (AMD EPYC).", "r²SCAN single point with band energies, 2 runs (20 atoms, 24 k-points): 8 s (bands at 17 k-points) and 12 s (bands at 69 k-points) on 16 vCPUs (AMD EPYC).", "r²SCAN single point with band energies (20 atoms, 24 k-points, bands at 11 k-points): 15 s on 4 vCPUs (AMD EPYC).", "r²SCAN+SOC single point with band energies (20 atoms, 12 k-points, bands at 13 k-points): 20 s on 16 vCPUs (AMD EPYC).", "Together these used 21 vCPU-minutes."]}}